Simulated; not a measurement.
{"formula": "CsKCuSb", "space_group": "Cmcm", "property": "relaxed structure and formation energy", "method": {"name": "r²SCAN+rVV10", "program": "dft"}, "notes": ["The values with spin–orbit coupling rest on a further run, with no atom moved. All the others leave it out.", "The hull is built from a list of measured and predicted phases of these elements, in the same method. Most of those were relaxed by a learned potential and then loosely by DFT, which in a few left the potential's cell as it was.", "In our tests the cohesive energies of 22 transition metals missed by 0.4 eV per atom on average, and a compound carries its elements' errors in proportion.", "The formation energy is relative to bcc Cs, bcc K, fcc Cu and rhombohedral Sb.", "Our list of phases has no other structure of this formula, so none was compared.", "Without spin–orbit coupling, a narrow gap in r²SCAN+rVV10 of a compound of Sb, Te, Hg or Tl can be too wide as well as too narrow."], "values": {"formation_energy_eV_per_atom": -0.419, "energy_above_hull_meV_per_atom": 34, "cohesive_energy_eV_per_atom": 2.58, "band_gap_eV": 0.8, "gap_is_direct": false, "least_direct_gap_eV": 0.89, "density_g_per_cm3": 4.28, "volume_Å3_per_atom": 34.66, "magnetic_order": "none", "formation_energy_with_spin_orbit_eV_per_atom": -0.418, "band_gap_with_spin_orbit_eV": 0.79, "least_direct_gap_with_spin_orbit_eV": 0.89, "dimensions_of_bonding": 3, "is_polar": false, "nearest_neighbours_Å": {"Cu–Sb": 2.48, "K–Sb": 3.49, "Cs–Cu": 3.62}, "neighbours": {"Cs": "4 Cu at 3.62 Å, 4 K (2 at 3.80 and 2 at 4.10 Å), 2 Cs at 3.92 Å and 1 Sb at 4.16 Å [6 more Sb at 4.34 to 4.43 Å]", "K": "4 Sb (2 at 3.49 and 2 at 3.58 Å), 2 Cu at 3.79 Å and 4 Cs (2 at 3.80 and 2 at 4.10 Å)", "Cu": "2 Sb at 2.48 Å (180° apart), 2 Cu at 3.14 Å, 4 Cs at 3.62 Å and 2 K at 3.79 Å", "Sb": "2 Cu at 2.48 Å (78° apart), 4 K (2 at 3.49 and 2 at 3.58 Å) and 1 Cs at 4.16 Å [6 more Cs at 4.34 to 4.43 Å]"}, "lowest_mixture_of_other_formulas": [{"formula": "CsK2Sb", "space_group": "Fm-3m", "share_of_atoms": 0.429, "formation_energy_eV_per_atom": -0.595, "structure_is_from": "the Materials Project"}, {"formula": "Cs5Sb4", "space_group": "C2/m", "share_of_atoms": 0.257, "formation_energy_eV_per_atom": -0.626, "structure_is_by_analogy": true}, {"formula": "Cu", "share_of_atoms": 0.25}, {"formula": "K5Sb4", "space_group": "C2/m", "share_of_atoms": 0.064, "formation_energy_eV_per_atom": -0.571, "structure_is_from": "the Materials Project"}], "energy_above_that_mixture_meV_per_atom": 34}, "structure": {"cell": {"a": 6.087, "b": 14.523, "c": 6.273}, "sites": [["Cs", "4c", 0, 0.4191, 0.25], ["K", "4c", 0, 0.7624, 0.25], ["Cu", "4a", 0, 0, 0], ["Sb", "4c", 0, 0.1325, 0.25]], "relaxed_in": "r²SCAN+rVV10", "before_relaxation": {"source": "a guess, made by putting other elements into a known structure and scaling its cell", "space_group": "P2_1/m", "cell": {"a": 6.34, "b": 6.793, "c": 7.093, "beta": 110.09}, "sites": [["Cs", "2e", 0.4683, 0.25, 0.8517], ["K", "2e", 0.8202, 0.25, 0.5319], ["Cu", "2a", 0, 0, 0], ["Sb", "2e", 0.216, 0.25, 0.2784]]}}, "notes_on_the_results": {"notes": ["DFT reaches this structure both by itself and after a learned potential has taken the relaxation's first steps. No distortion of lower symmetry was looked for, except any that an order of spins or orbitals brings, so the crystal may be unstable against one.", "The crystal's relaxation began in space group P2_1/m with 8 atoms in the primitive cell, and ended within 0.03 Å of the higher symmetry of space group Cmcm.", "No moments survive from a start with parallel spins.", "The band gap is indirect, from the zone-boundary point k = (0, 1, 0) to Γ. The least direct gap lies at the zone-boundary point k = (0, 1, 0). Here k is in the reciprocal axes of the conventional cell."], "on_the_method": {"known_error": "On compounds with a large volume per atom in our tests, it missed measured formation enthalpies by 0.06 eV per atom and volumes by 1.7% on average. Its competing phases and elements may have used any of our builds. Put on one zero, their energies agreed within 0.13 meV per atom in nine of ten, but about one magnetic run in fifty ended in another state."}}, "run_times": {"relaxation_and_ground_state": ["The learned potential PET-MAD, first guess at the structure, which DFT may not use (8 atoms): 10 s on 4 vCPUs (Intel Xeon).", "r²SCAN+rVV10 single point, 3 runs (8 atoms): from 12 s (48 k-points) to 21 s (36 k-points, spin-polarised) on 4 vCPUs (Intel Xeon), summing to 51 s.", "r²SCAN+rVV10 single point, 2 runs (8 atoms, 192 k-points): 16 to 18 s each on 16 vCPUs (Intel Xeon).", "r²SCAN+rVV10 relaxation, 4 runs (8 atoms): from 15 s (30 k-points, 2 steps) to 29 s (30 k-points, 8 steps) on 4 vCPUs (Intel Xeon), summing to 84 s.", "r²SCAN+rVV10 relaxation, 3 runs (8 atoms): from 15 s (72 k-points, 7 steps) to 37 s (150 k-points, 7 steps) on 16 vCPUs (Intel Xeon), summing to 68 s.", "r²SCAN+rVV10 single point with band energies (8 atoms, 90 k-points, bands at 162 k-points): 14 s on 16 vCPUs (Intel Xeon).", "r²SCAN+rVV10 single point with band energies, 2 runs (8 atoms, 90 k-points): 26 s (bands at 21 k-points) and 26 s (bands at 10 k-points) on 4 vCPUs (Intel Xeon).", "r²SCAN+rVV10+SOC single point with band energies (8 atoms, 48 k-points, bands at 14 k-points): 21 s on 16 vCPUs (Intel Xeon).", "Together these used 50 vCPU-minutes."]}}